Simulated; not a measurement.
{"step": "Si2Cl6* → SiCl2SiCl3* + Cl*", "covered_by": "C6H6*, 3 in the cell, or 1.7 a nm²", "abbreviations": {"C6H6": "benzene, C6H6"}, "face": "C54-TiSi₂(111)", "about": "Part of a network of reactions for the thermal atomic layer deposition of TiSi2 on itself. The slab was cut from the crystal at rev-vdW-DF2's lattice (a = 4.805, b = 8.267, c = 8.541 Å), and is 6.9 Å thick, with its lowest 42% of atoms held and Si outermost. In rev-vdW-DF2 it had the lowest surface energy of 26 endings of 9 low-index faces that aren't polar, each in its smallest cell, at chemical potentials midway between those of the film's equilibria with its two neighbouring solids. In rev-vdW-DF2's tests of this slab with Cl, CO and an adatom, a finer k-mesh than the energies' moved an energy of adsorption by up to 0.01 eV (1.1%), a wider cell (where the site was the same) by 0.006 eV (0.5%), and more held layers by 0.04 eV (3.5%), where the percentages are of those energies' mean size. The film is taken to be this form of the crystal, though it may grow in another, or be amorphous.", "method": "Plane-wave PAW DFT in our DFT code. rev-vdW-DF2 made the structures and vibrations, from starts that learned potentials proposed, and r²SCAN+rVV10, optB88-vdW and RPBE are single points on those structures. optB88-vdW is close kin to rev-vdW-DF2, so their agreement shows little. RPBE has no dispersion, so it binds large fragments too weakly, to the slab and to each other. A star marks what is adsorbed. Energies are electronic, with no zero-point energy unless they say so. PET-MAD ran with D3 dispersion. The slab is Ti32Si64, with its lowest 40 atoms held, in a cell of 1.82 nm² by 25 Å, with a dipole correction. Its k-mesh is 2×2 shifted for structures and 2×2 shifted for energies, which are extrapolated from a Gaussian smearing of 0.2 eV. Each energy had a search for lower electronic states. rev-vdW-DF2's also tested for a magnet, and the other methods have spin only where it found one. In a bond or a structure the slab's atoms are marked (s) and the layer's (l), and z is from the slab's highest atom under the layer alone. Atoms count as bonded within 1.22 times the sum of their covalent radii plus 0.1 Å, and hollows of different stacking aren't told apart. Wavenumbers are with the slab held still, so by the reduced mass the stretch of a bond to one of its atoms is too low, by up to about half where that atom is much the lighter. The layer is held still too, so the stretch of a heavy atom's bond to one of its light atoms can be several times too low. The layer's copies are spectators, and whatever the equation names is added to them. Every structure has that same count, which stay whole on the slab but are arranged anew, and its energy is taken against the layer alone, as its own search arranged it, which needn't be the lowest way. What is added can squeeze the spectators into the rest of a small cell, which can cost more than on a wide face at this coverage. Only a metal atom that is added, bare or in a complex, may bond to spectators, and not if one of its ligands is their like. Any other bond to one counts as another species, and so as another step. Whether such a layer would form, or last at a process's temperature, isn't tested here. Each reactant and product is at its lowest found, in a cell of its own with the whole layer. But Si2Cl6* was sought by landing the free molecule, so a lower form may lie behind a barrier. A path may pass through such a form, and the values still count from the given one.", "the_layer_alone_in_rev-vdW-DF2": {"copies_by_their_bonds": {"no bond to the slab": 3}}, "search": "The learned potential PET-MAD began 18 scans and 40 guesses with the bonds half made, tried tops in 80 further arrangements of the spectators, and refined the lowest. DFT tried 3 of its lowest paths, and a lower one may exist. Moves between sites, of the spectators too, are taken to be faster than the step.", "known_errors": ["Against 15 barriers of small molecules on Ru, Rh, Ir and NiAl, derived from measurements (three are those of functionals that match molecular beams, one of them RPBE), the mean absolute error was 0.41 eV (46% of the mean size) in rev-vdW-DF2, 0.50 (55%) in r²SCAN+rVV10, 0.35 (39%) in optB88-vdW and 0.16 (18%) in RPBE. On average rev-vdW-DF2 put the 7 from the gas 0.56 eV (77%) too low, the 5 splittings on the surface 0.29 eV (31%) too low and the 3 recombinations 0.28 eV (22%) too high. In rev-vdW-DF2, 29 differences between them of over 0.2 eV (0.87 on average) were 58% off, and 86% had the right sign. So rev-vdW-DF2 missed our pass mark (0.2 eV and 25%, with differences under 50% off and 85% right in sign). RPBE met it. Trends between faces are barely tested. No measured case had a halogen, a precursor or a large ligand, or was on Mo or a silicide.", "That check is of clean faces. Among spectators only two values were checked, water's binding among O on Ru and CO's barrier to burning among O on Rh (with 0.44 of a layer, against the measured 0.5), and the mean absolute error was 0.18 eV (20% of the mean size) in rev-vdW-DF2, 0.33 (37%) in r²SCAN+rVV10, 0.18 (21%) in optB88-vdW and 0.27 (30%) in RPBE. These are too few for a pass.", "A lower arrangement may exist. A fragment that is no step's reactant has seldom had such a start.", "Of 161 random states and tops on covered faces, a search twice as long from another seed found one lower by over 0.1 eV for 29 (18%), by 1.12 eV at most, and only a higher one for 25. It found one for 1 of the 2 that had none.", "In 14 random cases with no spin in the narrower cells, VASP's r²SCAN+rVV10 gave the saddles' heights over their two ends within 0.008 eV of this program's on average (1.0% of their mean size), and 0.04 eV at worst."], "outcome": "The top is a saddle that was converged on DFT's forces, with a negative curvature along its mode. DFT relaxations from its two sides gave the structures before and after it. Those could stop at 0.05 eV/Å, so either may be a shelf and no true minimum.", "top_above_the_reactants_eV": {"covered": {"rev-vdW-DF2": 0.32, "r²SCAN+rVV10": 0.41, "optB88-vdW": 0.37, "RPBE": 0.8, "range": "0.48 eV, 101% of their mean size (0.09 eV without RPBE)"}, "clean": {"rev-vdW-DF2": 0.41, "r²SCAN+rVV10": 0.56, "optB88-vdW": 0.47, "RPBE": 0.89}}, "top_above_the_free_molecule_eV": {"covered": {"rev-vdW-DF2": -0.4, "r²SCAN+rVV10": -0.26, "optB88-vdW": -0.62, "RPBE": 1.26, "range": "1.88 eV, 296% of their mean size (0.36 eV without RPBE)", "signs": "differ, but only by RPBE's"}, "clean": {"rev-vdW-DF2": -0.08, "r²SCAN+rVV10": 0.06, "optB88-vdW": -0.18, "RPBE": 1.27}}, "rise_of_the_top_from_the_clean_face_eV": {"rev-vdW-DF2": -0.32, "r²SCAN+rVV10": -0.32, "optB88-vdW": -0.44, "RPBE": 0.0, "range": "0.44 eV, 163% of their mean size (0.12 eV without RPBE)", "signs": "too near zero to tell"}, "rates": {"about": "By transition-state theory, at kT/h over the highest in free energy of the top and the two sides, with no tunnelling, diffusion or count of equivalent paths. Where two fragments meet, a constant is per site, and is to be multiplied by both coverages. The adsorbate's atoms vibrate harmonically on a rigid slab, with imaginary modes and those under 50 cm⁻¹ raised to that, which understates the entropy of what is loosely bound. They leave out the layer's own vibrations and the entropy of its arrangements. The products apart have no energy here, so no rise to them is counted.", "°C": [200, 300, 400], "forward": {"rev-vdW-DF2_zero_point_change_to_the_top_eV": -0.02, "rev-vdW-DF2_prefactor_over_the_top_at_300_°C_per_s": "1.6e+12", "log10_rate_constant_per_s": {"rev-vdW-DF2": [9.0, 9.6, 10.0], "r²SCAN+rVV10": [8.0, 8.8, 9.3], "optB88-vdW": [8.5, 9.1, 9.6], "RPBE": [3.9, 5.3, 6.4], "range": [5.1, 4.3, 3.6], "range_without_RPBE": [1.0, 0.8, 0.7]}}, "from_the_gas": {"about": "Of an ideal gas that is trapped at every collision, and then either leaves or takes this step, on 15 sites a nm². It assumes a free way to where the path begins, which may be a ready hole in the layer, so the real chance may be orders of magnitude lower.", "collisions_per_site_and_s_at_10_Pa": [4900.0, 4500.0, 4100.0], "log10_chance_per_collision_if_the_way_in_is_free": {"rev-vdW-DF2": [-1.1, -1.6, -2.0], "r²SCAN+rVV10": [-2.5, -2.8, -3.0], "optB88-vdW": [0.0, -0.2, -0.5], "RPBE": [-18.8, -16.2, -14.4], "range": [18.8, 16.0, 13.9], "range_without_RPBE": [2.5, 2.6, 2.5]}}}, "in_rev-vdW-DF2": {"apart": {"Si2Cl6*": "it lies clear of the slab", "Cl*": "Cl to 1 Si and 1 Ti"}, "along_the_path": {"before": {"eV_against_the_top_on_the_structures_mesh": -0.33, "parting_Si5–Cl6_Å": 2.05, "bonded": "it lies clear of the slab"}, "top": {"eV_against_the_top_on_the_structures_mesh": 0.0, "parting_Si5–Cl6_Å": 2.18, "bonded": "Cl to 1 Ti"}, "after": {"eV_against_the_top_on_the_structures_mesh": -0.84, "parting_Si5–Cl6_Å": 3.78, "bonded": "Si to 1 Si; Cl to 1 Si and 1 Ti"}}, "at_the_top": {"bonds_to_the_slab_Å": {"Cl6–Ti(s)": [2.73]}, "own_bonds_Å": {"Cl1–Si2": 2.06, "Si2–Cl3": 2.05, "Si2–Cl4": 2.06, "Si2–Si5": 2.36, "Si5–Cl6": 2.18, "Si5–Cl7": 2.08, "Si5–Cl8": 2.1}, "bader_charge_e": -0.39, "bader_charges_e": {"Cl1": -0.74, "Si2": 2.08, "Cl3": -0.71, "Cl4": -0.74, "Si5": 1.89, "Cl6": -0.73, "Cl7": -0.73, "Cl8": -0.71}, "work_function_eV": {"the_layer_alone": 4.35, "with_it": 4.7}, "wavenumbers_cm-1": "65i 26 30 36 41 54 66 80 89 100 123 132 154 171 177 210 223 281 383 438 489 534 546 559", "to_the_nearest_spectators_Å": ["Cl7–H(l) 2.80", "Cl1–H(l) 2.96", "Cl7–H(l) 3.07"], "structure_Å": "Cl1 0.00 0.00 2.57; Si2 -1.45 -1.17 3.45; Cl3 -1.36 -0.81 5.47; Cl4 -3.30 -0.58 2.77; Si5 -1.22 -3.45 2.87; Cl6 -2.90 -4.31 1.80; Cl7 0.73 -4.16 2.69; Cl8 -1.76 -4.33 4.70; Ti(s) -3.02 -3.87 -0.89; H(l) 1.99 -6.51 3.56; H(l) 1.91 2.08 3.45; H(l) 3.77 -3.75 2.83"}}, "notes": ["Some of the clean face's values are from a cell of another width.", "The two faces' tops are bound in unlike ways, so their difference includes a change of path.", "In RPBE the reactant lies above the free molecule at this structure, so barriers and rates from that state mean little there."], "run_times": ["a search for a fragment's layers with the learned potential PET-MAD (192 atoms): 5,663 s on 16 vCPUs (AMD EPYC).", "anneals by molecular dynamics, and relaxations with a learned potential, and not DFT (132 atoms): 143 s on one shared H100.", "relaxations with a learned potential, and not DFT (132 atoms): 3 s on one shared H100.", "rev-vdW-DF2 relaxation of a slab in our DFT code, 4 runs (132 atoms): 192 to 464 s each on 16 vCPUs (AMD EPYC).", "rev-vdW-DF2 single point on a slab in our DFT code, with a search for lower electronic states, 3 runs (132 to 140 atoms): 32 to 344 s each on 16 vCPUs (AMD EPYC).", "a search for a fragment's poses with the learned potential PET-MAD (104 atoms): 553 s on 16 vCPUs (Intel Xeon).", "a search for a step's saddles with the learned potential PET-MAD, 2 runs (104 to 140 atoms): 2,289 to 4,247 s each on 16 vCPUs (AMD EPYC, Intel Xeon).", "a search for a fragment's poses among spectators with the learned potential PET-MAD (140 atoms): 569 s on 16 vCPUs (AMD EPYC).", "rev-vdW-DF2 search for a saddle and its ends in our DFT code, with the learned potential PET-MAD choosing the steps (140 atoms): 2,942 s on 16 vCPUs (Intel Xeon).", "r²SCAN+rVV10 single point on a slab in our DFT code, with a search for lower electronic states, 2 runs (132 to 140 atoms): 151 to 161 s each on 16 vCPUs (AMD EPYC).", "optB88-vdW single point on a slab in our DFT code, with a search for lower electronic states, 2 runs (132 to 140 atoms): 51 to 52 s each on 16 vCPUs (AMD EPYC).", "RPBE single point on a slab in our DFT code, with a search for lower electronic states, 2 runs (132 to 140 atoms): 37 to 50 s each on 16 vCPUs (AMD EPYC, Intel Xeon).", "rev-vdW-DF2 force constants of an adsorbate by finite differences in our DFT code, 2 runs (140 atoms): 571 to 1,728 s each on 16 vCPUs (AMD EPYC, Intel Xeon)."]}